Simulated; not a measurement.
{"fragment": "NH3", "formula": "H3N", "covered_by": "NH*, 6 in the cell, or 5.8 a nm²", "face": "Ir(111)", "about": "Part of a network of reactions for the thermal atomic layer deposition of Ir on itself. The slab was cut from the crystal at rev-vdW-DF2's lattice (a = 3.859 Å), and is 11.1 Å thick, with its lowest 67% of atoms held. In rev-vdW-DF2's tests of this slab with Cl, CO and an adatom, a finer k-mesh than the energies' moved an energy of adsorption by up to 0.02 eV (1.0%), a wider cell (where the site was the same) by 0.05 eV (2.3%), and more held layers by 0.06 eV (2.9%), where the percentages are of those energies' mean size.", "method": "Plane-wave PAW DFT in our DFT code. rev-vdW-DF2 made the structures and vibrations, from starts that learned potentials proposed, and r²SCAN+rVV10, optB88-vdW and RPBE are single points on those structures. optB88-vdW is close kin to rev-vdW-DF2, so their agreement shows little. RPBE has no dispersion, so it binds large fragments too weakly, to the slab and to each other. A star marks what is adsorbed. Energies are electronic, with no zero-point energy unless they say so. PET-MAD ran with D3 dispersion. The slab is Ir96, with its lowest 64 atoms held, in a cell of 1.03 nm² by 27.5 Å, with a dipole correction. Its k-mesh is 2×2 shifted for structures and 3×3 shifted for energies, which are extrapolated from a Gaussian smearing of 0.2 eV. Each energy had a search for lower electronic states. rev-vdW-DF2's also tested for a magnet, and the other methods have spin only where it found one. In a bond or a structure the slab's atoms are marked (s) and the layer's (l), and z is from the slab's highest atom under the layer alone. Atoms count as bonded within 1.22 times the sum of their covalent radii plus 0.1 Å, and hollows of different stacking aren't told apart. Wavenumbers are with the slab held still, so by the reduced mass the stretch of a bond to one of its atoms is too low, by up to about half where that atom is much the lighter. The layer is held still too, so the stretch of a heavy atom's bond to one of its light atoms can be several times too low. The layer's copies are spectators, and whatever the equation names is added to them. Every structure has that same count, which stay whole on the slab but are arranged anew, and its energy is taken against the layer alone, as its own search arranged it, which needn't be the lowest way. What is added can squeeze the spectators into the rest of a small cell, which can cost more than on a wide face at this coverage. Only a metal atom that is added, bare or in a complex, may bond to spectators, and not if one of its ligands is their like. Any other bond to one counts as another species, and so as another step. Whether such a layer would form, or last at a process's temperature, isn't tested here.", "the_layer_alone_in_rev-vdW-DF2": {"copies_by_their_bonds": {"N to 3 Ir": 6}}, "known_errors": ["Against 9 binding energies of H, O and small molecules on Ru, Rh and Ir, derived from measurements, the mean absolute error was 0.33 eV (29% of the mean size) in rev-vdW-DF2, 0.49 (43%) in r²SCAN+rVV10, 0.33 (29%) in optB88-vdW and 0.29 (25%) in RPBE. In rev-vdW-DF2, all of them were too strong. RPBE's error is mostly that of NH₃ and two alkanes, which it binds too weakly or not at all. In rev-vdW-DF2, 7 differences between them of over 0.2 eV (0.61 on average) were 25% off, and 100% had the right sign. So rev-vdW-DF2 missed our pass mark (0.2 eV and 25%, with differences under 50% off and 85% right in sign). Trends between faces are barely tested. No measured case had a halogen, a precursor or a large ligand, or was on Mo or a compound.", "That check is of clean faces. Among spectators only two values were checked, water's binding among O on Ru and CO's barrier to burning among O on Rh (with 0.44 of a layer, against the measured 0.5), and the mean absolute error was 0.18 eV (20% of the mean size) in rev-vdW-DF2, 0.33 (37%) in r²SCAN+rVV10, 0.18 (21%) in optB88-vdW and 0.27 (30%) in RPBE. These are too few for a pass.", "A lower arrangement may exist. A fragment that is no step's reactant has seldom had such a start.", "Of 161 random states and tops on covered faces, a search twice as long from another seed found one lower by over 0.1 eV for 29 (18%), by 1.12 eV at most, and only a higher one for 25. It found one for 1 of the 2 that had none.", "In 14 random cases with no spin in the narrower cells, VASP's r²SCAN+rVV10 gave the saddles' heights over their two ends within 0.008 eV of this program's on average (1.0% of their mean size), and 0.04 eV at worst."], "search": "The learned potential PET-MAD relaxed 56 starts, and then 32 changes to the lowest. Another learned potential relaxed the lowest again. DFT relaxed 5 of the proposed structures.", "reaction": "NH3(g) → NH3*", "its_energy_eV": {"covered": {"rev-vdW-DF2": -0.66, "r²SCAN+rVV10": -0.83, "optB88-vdW": -0.62, "RPBE": -0.04, "range": "0.79 eV, 147% of their mean size (0.21 eV without RPBE)", "signs": "agree"}, "clean": {"rev-vdW-DF2": -1.3, "r²SCAN+rVV10": -1.48, "optB88-vdW": -1.28, "RPBE": -0.74}}, "rise_from_the_clean_face_eV": {"rev-vdW-DF2": 0.65, "r²SCAN+rVV10": 0.64, "optB88-vdW": 0.66, "RPBE": 0.7, "range": "0.06 eV, 9% of their mean size (0.02 eV without RPBE)", "signs": "agree"}, "in_rev-vdW-DF2": {"bonded": "N to 1 Ir", "bonded_on_the_clean_face": "N to 1 Ir", "bonds_to_the_slab_Å": {"N1–Ir(s)": [2.17]}, "own_bonds_Å": {"N1–H2": 1.02, "N1–H3": 1.02, "N1–H4": 1.03}, "bader_charge_e": 0.16, "bader_charges_e": {"N1": -0.98, "H2": 0.39, "H3": 0.38, "H4": 0.38}, "work_function_eV": {"the_layer_alone": 3.56, "with_it": 2.94}, "wavenumbers_cm-1": "93 143 157 361 650 659 1091 1549 1564 3289 3413 3428", "to_the_nearest_spectators_Å": ["H3–N(l) 2.58", "N1–N(l) 3.33", "H2–N(l) 3.49"], "structure_Å": "N1 0.00 0.00 2.00; H2 0.92 0.34 2.30; H3 -0.73 0.62 2.35; H4 -0.15 -0.96 2.32; Ir(s) 0.02 0.00 -0.17; N(l) -2.78 1.65 1.15; N(l) -2.78 -1.63 1.16; N(l) 4.05 -0.70 1.14"}, "run_times": ["a search for a fragment's layers with the learned potential PET-MAD (136 atoms): 1,955 s on 16 vCPUs (AMD EPYC).", "anneals by molecular dynamics, and relaxations with a learned potential, and not DFT (108 atoms): 122 s on one shared H100.", "relaxations with a learned potential, and not DFT, 2 runs (108 to 112 atoms): 1 s each on one shared H100.", "rev-vdW-DF2 relaxation of a slab in our DFT code, 9 runs (108 to 112 atoms): 86 to 194 s each on 16 vCPUs (AMD EPYC, Intel Xeon).", "rev-vdW-DF2 single point on a slab in our DFT code, with a search for lower electronic states, 3 runs (108 to 112 atoms): 45 to 485 s each on 16 vCPUs (AMD EPYC).", "a search for a fragment's poses with the learned potential PET-MAD (100 atoms): 77 s on 16 vCPUs (AMD EPYC).", "a search for a fragment's poses among spectators with the learned potential PET-MAD (112 atoms): 162 s on 16 vCPUs (Intel Xeon).", "r²SCAN+rVV10 single point on a slab in our DFT code, with a search for lower electronic states, 2 runs (108 to 112 atoms): 196 to 613 s each on 16 vCPUs (AMD EPYC).", "optB88-vdW single point on a slab in our DFT code, with a search for lower electronic states, 2 runs (108 to 112 atoms): 63 to 84 s each on 16 vCPUs (AMD EPYC).", "RPBE single point on a slab in our DFT code, with a search for lower electronic states, 2 runs (108 to 112 atoms): 55 to 82 s each on 16 vCPUs (AMD EPYC, Intel Xeon).", "rev-vdW-DF2 force constants of an adsorbate by finite differences in our DFT code (112 atoms): 743 s on 16 vCPUs (Intel Xeon)."]}